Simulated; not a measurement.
{"formula": "Nb5VMo4", "space_group": "P4/mmm", "property": "electric field gradients and quadrupole couplings", "method": {"name": "r²SCAN", "program": "dft", "known_error": "In our tests on 74 crystals, none a known magnet or with a U, 83 quadrupole couplings lay typically 10% from the measured ones, but small ones can be far off, and in four salts with nearly degenerate d orbitals Fe's Mössbauer splittings were mostly 1.6 to 3 times too large."}, "notes": ["The gradients are those of the magnetic state, whose order, uneven filling of the orbitals or slight distortion can give a site a gradient or an asymmetry that the structure's symmetry forbids. An NQR line leaves out the hyperfine field of that order, which would split it.", "The remaining notes are on the crystal's structure and ground state.", "r²SCAN can give a metal moments that are too large, or that the real one lacks, and can choose the wrong order."], "caution": "Some of these results are doubtful; see the notes after them.", "structure": {"cell": {"a": 3.217, "c": 16.012}, "sites": [["Nb", "1a", 0, 0, 0], ["Nb", "2g", 0, 0, 0.2006], ["Nb", "2g", 0, 0, 0.4], ["V", "1d", 0.5, 0.5, 0.5], ["Mo", "2h", 0.5, 0.5, 0.1005], ["Mo", "2h", 0.5, 0.5, 0.3021]], "relaxed_in": "r²SCAN", "starting_structure": "a calculated one from the Alexandria database"}, "values": {"sites": null}, "ground_state": {"method": "r²SCAN", "program": "dft", "energy_above_hull_meV_per_atom": 26, "magnetic_order": "antiferromagnetic"}, "notes_on_the_results": {"notes": ["The gradients are for atoms at rest. Vzz is the tensor's principal value of largest size, in 10²¹ V/m², and η its asymmetry. C_Q is the size of eQVzz/h, for ⁹³Nb, which has spin 9/2 and Q = −320 mb (Stone, IAEA, INDC(NDS)-0833, 2021). A site's number counts its element's sites in the structure's order. None is given as a value, since a gradient at Nb didn't settle.", "The gradient at Nb1 didn't settle, since its Vzz of about 0.00 changes by 0.14 on a coarser mesh of k-points.", "At Nb2, Vzz = +0.24 along c and η = 0, so ⁹³Nb has C_Q = 1.85 MHz and its highest NQR line at 0.308 MHz. A coarser mesh of k-points changes it by 19%.", "The gradient at Nb3 didn't settle, since its Vzz of about +0.38 changes by 0.15 on a coarser mesh of k-points.", "By Löwdin's projections, Nb2's d orbitals hold 4.26 electrons, and dxy + dx²−y² − (dxz + dyz)/2 − dz² is 0.00, with z along the axis of Vzz. These counts move charge from anions to cations, so they compare only between sites with like neighbours, and to about 0.03 electron. A positive imbalance makes Vzz more positive, but uneven p orbitals, which aren't counted, often outweigh it.", "Vzz at other sites: V +0.05, Mo1 +0.15, Mo2 −1.15. Vzz at V and Mo1 is unsure, since it changes much with the k-points.", "At another element's site that isn't called unsure, a coarser mesh of k-points may change the gradient by up to a quarter, or by 0.04 × 10²¹ V/m² where it is small."]}, "run_times": {"this_property": ["r²SCAN single point with electric field gradients, 2 runs (20 atoms, spin-polarised): 53 s (256 k-points) and 59 s (588 k-points) on 16 vCPUs (AMD EPYC).", "r²SCAN single point (20 atoms, 256 k-points, spin-polarised): 50 s on 16 vCPUs (AMD EPYC).", "Together these used 43 vCPU-minutes."]}}